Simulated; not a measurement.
{"formula": "CrVS3", "space_group": "P2_1/m", "property": "magnetic ground state among collinear orders", "method": {"name": "r²SCAN", "program": "dft", "known_error": "On insulators without a U in our tests, it told rightly whether a magnet has a net moment or is an antiferromagnet in 124 of 135, missed measured ordered moments by 0.4 μB on average, and gave an order to 9 of 22 that really have none. Its competing phases and elements may have used one too. Put on one zero, their energies agreed within 0.13 meV per atom in nine of ten, but about one magnetic run in fifty ended in another state."}, "notes": ["The moments are spins alone, and a site's is that within a sphere whose radius is about 0.4 of its atom's shortest bond.", "A label such as S2 counts that element's sites, in the structure's order."], "caution": "Some of these results are doubtful; see the notes after them.", "structure": {"cell": {"a": 6.064, "b": 3.474, "c": 8.559, "beta": 104.83}, "sites": [["Cr", "2e", 0.2362, 0.25, 0.4884], ["V", "2e", 0.3805, 0.25, 0.8586], ["S", "2e", 0.5352, 0.25, 0.3413], ["S", "2e", 0.7523, 0.25, 1.0028], ["S", "2e", 0.9859, 0.25, 0.6616]], "relaxed_in": "r²SCAN", "starting_structure": "a calculated one from the Alexandria database"}, "values": {"magnetic_order": "antiferromagnetic", "kind_of_order_is_decided_in_this_method": true, "net_moment_μB_per_formula_unit": 0.0, "site_moments_μB": {"Cr": [2.69, -2.69], "V": [1.65, -1.65], "S2": [0.08, -0.08], "S3": [0.07, -0.07]}, "list_of_orders": [{"order": "the ground state's order (spins opposed in none of the V–V pairs at 3.03 Å, all of the Cr–V pairs at 3.06 Å, none of the Cr–Cr pairs at 3.40 Å, all at 3.60 Å, all of the Cr–V pairs at 4.49 Å and all at 4.63 Å)", "energy_meV_per_magnetic_atom": -27}, {"order": "Cr opposed to V (spins opposed in none of the V–V pairs at 3.03 Å, all of the Cr–V pairs at 3.06 Å, none of the Cr–Cr pairs at 3.40 Å, none at 3.60 Å, all of the Cr–V pairs at 4.49 Å and all at 4.63 Å)", "energy_meV_per_magnetic_atom": -19.5}, {"order": "parallel spins", "energy_meV_per_magnetic_atom": 0}, {"order": "spins opposed in all of the V–V pairs at 3.03 Å, none of the Cr–V pairs at 3.06 Å, none of the Cr–Cr pairs at 3.40 Å, all at 3.60 Å, none of the Cr–V pairs at 4.49 Å and none at 4.63 Å", "energy_meV_per_magnetic_atom": 54}]}, "ground_state": {"method": "r²SCAN", "program": "dft", "energy_above_hull_meV_per_atom": 11}, "notes_on_the_results": {"notes": ["By their coarse meshes of k-points, the list's energies can be several meV off.", "Spins are parallel out to 3.03 Å, and opposed in all of the Cr–V pairs at 3.06 Å and in none of the Cr–Cr pairs at 3.40 Å. The spins form alternating (1 0 −1) layers, 1.4 to 2.8 Å apart.", "This is the lowest state found from 35 collinear starts. The list's distances and energies, per Cr or V atom, are from rougher runs with fewer k-points, on one structure close to the final one. With the two compared states relaxed and with the full k-points, this state lies 16.9 meV per Cr or V atom below parallel spins. The list leaves out further states, from +6.6 up. In the list, the state at 0 is a metal.", "Without a U, the gap in r²SCAN of a compound with moments on an open d shell can be several times too narrow."]}}